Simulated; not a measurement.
{"formula": "Tl4MoF7", "space_group": "C2/m", "property": "relaxed structure and formation energy", "method": {"name": "r²SCAN+U (U = 2.7 eV on Mo)", "program": "our DFT code", "known_error": "On oxides and halides with a U in our tests, it missed measured formation enthalpies by 0.03 eV per atom and volumes by 1% on average. Its competing phases and elements may have used any of our builds. Put on one zero, their energies agreed within 0.13 meV per atom in nine of ten, but about one magnetic run in fifty ended in another state."}, "notes": ["The values with spin–orbit coupling rest on a further run, with no atom moved and the spins started along c. All the others leave it out. In our tests on six compounds, our DFT code and VASP differed by 0.01 eV per atom on average in the coupling's effect on the formation energy.", "The hull is built from a list of measured and predicted phases of these elements, in the same method. Most of those were relaxed by a learned potential and then loosely by DFT, which in a few left the potential's cell as it was.", "The energies of the metals with a U, and of O₂, F₂ and Cl₂, each have a shift that is fitted to measured formation enthalpies.", "In our tests on fluorides of Cr and Co, the method favoured the metal's higher valence by about 0.2 eV per metal atom, which bears on the energy above the hull.", "A label such as Tl1 counts that element's sites, in the structure's order.", "The formation energy is relative to hcp Tl, Mo's fitted energy and F₂'s fitted energy.", "Our list of phases has no other structure of this formula, so none was compared.", "Its gap is called direct or indirect in the zone of the magnetic cell, which is twice as large as the crystal's primitive cell and folds its bands.", "The gap in r²SCAN+U may be too narrow, but a U on Mo or W can also open a gap in a crystal that is really a metal.", "r²SCAN+U can choose the wrong magnetic order, or give one to a crystal that really has none."], "structure": {"cell": {"a": 12.715, "b": 4.171, "c": 10.876, "beta": 120.93}, "sites": [["Tl", "4i", 0.1865, 0, 0.7959], ["Tl", "4i", 0.4041, 0, 0.5962], ["Mo", "2a", 0, 0, 0], ["F", "2b", 0, 0.5, 0], ["F", "4i", 0.0543, 0, 0.2128], ["F", "4i", 0.1817, 0, 0.0546], ["F", "4i", 0.2065, 0, 0.5695]], "relaxed_in": "r²SCAN+U (U = 2.7 eV on Mo)", "before_relaxation": {"source": "a calculated one from the Alexandria database", "space_group": "C2/m", "cell": {"a": 13.333, "b": 4.257, "c": 11.023, "beta": 118.93}, "sites": [["Tl", "4i", 0.191, 0, 0.8034], ["Tl", "4i", 0.3959, 0, 0.5926], ["Mo", "2a", 0, 0, 0], ["F", "2b", 0, 0.5, 0], ["F", "4i", 0.031, 0, 0.205], ["F", "4i", 0.1778, 0, 0.0678], ["F", "4i", 0.206, 0, 0.5767]]}}, "values": {"formation_energy_eV_per_atom": -2.201, "energy_above_hull_meV_per_atom": 32, "band_gap_eV": 2.92, "gap_is_direct": false, "least_direct_gap_eV": 2.94, "density_g_per_cm3": 7.02, "volume_Å3_per_atom": 20.62, "magnetic_order": "antiferromagnetic", "kind_of_order_is_decided_in_this_method": true, "net_moment_μB_per_formula_unit": 0.0, "formation_energy_with_spin_orbit_eV_per_atom": -2.141, "band_gap_with_spin_orbit_eV": 2.74, "dimensions_of_bonding": 3, "is_polar": false, "nearest_neighbours_Å": {"Mo–F": 2.05, "Tl–F": 2.38}, "neighbours": {"Tl1": "5 F at 2.60 to 3.02 Å [1 more F at 3.42 Å]", "Tl2": "5 F (1 at 2.38, 2 at 2.64 and 2 at 2.80 Å)", "Mo": "6 F (2 at 2.05, 2 at 2.07 and 2 at 2.09 Å) [MoF₆ octahedron]", "F1": "2 Mo at 2.09 Å (180° apart)", "F2 and F3": "1 Mo at 2.05 to 2.07 Å and 3 Tl at 2.65 to 3.02 Å", "F4": "4 Tl (1 at 2.38, 1 at 2.60 and 2 at 2.64 Å)"}, "shortest_distances_of_other_pairs_Å": {"Tl–Tl": 3.73, "Tl–Mo": 4.0}, "lowest_mixture_of_other_formulas": [{"formula": "Tl2MoF5", "space_group": "C2/c", "share_of_atoms": 0.667, "formation_energy_eV_per_atom": -2.404, "structure_is_from": "Alexandria"}, {"formula": "TlF", "space_group": "Pbcm", "share_of_atoms": 0.333, "formation_energy_eV_per_atom": -1.893, "structure_is_from": "the Materials Project"}], "energy_above_that_mixture_meV_per_atom": 32}, "notes_on_the_results": {"notes": ["DFT reaches this structure both by itself and after a learned potential has taken the relaxation's first steps. No distortion of lower symmetry was looked for, except any that an order of spins or orbitals brings, so the crystal may be unstable against one.", "Through its 5 F, Tl1 shares edges with 2 Tl and 1 Mo, and corners with 7 Tl (Tl–F–Tl 80 to 120°) and 2 Mo. Through its 5 F, Tl2 shares edges with 4 Tl, and corners with 5 Tl (Tl–F–Tl 80 to 120°) and 2 Mo. Through its 6 F, Mo shares edges with 2 Tl, and corners with 8 Tl and 2 Mo (Mo–F–Mo 180°).", "Occupations of the d shells' natural orbitals, out of 1 for each spin, with U = 2.7 eV on Mo: Mo, majority 0.99 × 2, 0.98, 0.24, 0.21 and minority 0.21, 0.18, 0.10, 0.09, 0.08."]}, "run_times": {"relaxation_and_ground_state": ["The learned potential PET-MAD, first guess at the structure, which DFT may not use (12 atoms): 11 s on 4 vCPUs (AMD EPYC).", "Our DFT code, r²SCAN+U single point, 5 runs (12 atoms): from 8 s (48 k-points, light settings) to 15 s (36 k-points, spin-polarised) on 4 vCPUs (Intel Xeon), summing to 63 s.", "Our DFT code, r²SCAN+U single point, 4 runs (24 atoms, 24 k-points, spin-polarised, light settings): 4 to 13 s each on 16 vCPUs, summing to 31 s.", "Our DFT code, r²SCAN+U relaxation, 6 runs (spin-polarised): from 5 s (12 atoms, 48 k-points, 2 steps) to 27 s (24 atoms, 80 k-points, 3 steps) on 16 vCPUs, summing to 66 s.", "Our DFT code, r²SCAN+U single point with band energies, 5 runs (24 atoms, spin-polarised): from 13 s (18 k-points, bands at 15 k-points) to 2.5 min (80 k-points, bands at 85 k-points) on 16 vCPUs, summing to 4.1 min.", "Our DFT code, r²SCAN+U+SOC single point with band energies, 2 runs (24 atoms, 18 k-points): 23 s (bands at 15 k-points) and 47 s (with a search for the band edges over many further k-points) on 16 vCPUs (AMD EPYC).", "Together these used 1.9 vCPU-hours."]}}